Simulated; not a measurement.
{"what": "The passage of one Sb atom through monolayer 1T-HfSe₂ with two Se vacancies, one in each face and as close as they can be.", "series": ["Metals through monolayer 1T-HfSe₂ with two Se vacancies, one in each face and as close as they can be (the metal changes)", "Sb through openings in monolayer 1T-HfSe₂ (the opening changes)", "Sb through sheets with two chalcogen vacancies, one in each face and as close as they can be (the sheet changes)"], "method": "Plane-wave PAW DFT in our DFT code, with a smooth cutoff about 450 eV, Gaussian smearing of 0.01 eV, a dipole correction and a search for lower electronic states at each minimum and top. Structures, and every value that names no other method, are from r²SCAN+rVV10 on Γ alone, at its own lattice constant. The values of HSE06+rVV10, rev-vdW-DF2, RPBE are single points at those structures, and not their own minima or saddles. HSE06's rVV10 has our DFT code's own fitted damping. RPBE has no dispersion. Each value under energies includes the change that r²SCAN+rVV10 gave on a Γ-centred 3×3 k-mesh. The periodic cell is neutral, with one guest, and the sheet free-standing, with no substrate, metal film or field. Energies are static, with no zero-point or thermal terms, and with collinear spin and no spin–orbit coupling.", "search": "The learned potential PET-MAD-S 1.6 proposed the structures: it dropped the atom on up to ten spots of each face (or of one, where they're alike) and put it at 16 random places in the sheet, all within 3.5 Å of the defect's middle, and relaxed 9 ways through, of which 2 had their minima relaxed in DFT. The minima and tops given here were then relaxed in r²SCAN+rVV10, with every atom free and the cell fixed, the tops by a climbing elastic band. The atom was also dropped into the widest channel in r²SCAN+rVV10 itself. The path is the lowest over all those hops, which may be joined through copies by symmetry. Hops that looked far lower than the highest weren't climbed. No path was tried on which the atom stays behind in place of one of the sheet's, so a lower route may exist.", "lab_check": "The barriers are unchecked, as we found no measured one for a metal's passage through a known opening. Against related measurements, mostly on supported sheets or bulk crystals, r²SCAN+rVV10 missed two of our marks. Taking a top under the free atom's energy plus 0.3 eV as passable, it gave 4 of 5 reported outcomes (3 of them inferred with DFT's help), but not the only one that was blocked, Au at bilayer silica. For K on graphene it gave a binding 46% (0.46 eV) stronger, and a height just over 7% lower, than those on graphite, against marks of 25% and 7%. It met our marks on 6 bond lengths in graphene's holes (1.2% off on average; 4 are EXAFS fits of N-doped carbon powders) and on adatoms' sites and magnetism (5 of 6 right, but not Co's site).", "known_errors": "The search can miss a lower path or minimum. A second one, with other random starts and twice the effort, moved 5 of 58 random cases' barriers by over 0.1 eV: one down by 0.4 eV (53%), and four up by 8 to 14%. Another learned potential led DFT to a barrier over 0.1 eV lower in 2 of 27 (by 4 to 5%), and to such a deeper minimum in 1 of 28 (by 7% of its binding). Cells about twice as large moved 10 barriers by 0.05 eV on average (1.5% of their mean, but 45% of the smallest), and their binding energies by up to 7%, though the cases that depend most on the k-mesh weren't among them. In 4 cases VASP, on the same structures, differed by up to 0.02 eV in the barrier (at most 8%) and up to 0.13 eV in the binding energy (29% of that one).", "definitions": "A minimum counts if the guest has pulled none of the sheet's atoms from its place and lies within 4.3 Å of the defect's axis, or else only where no other was found. A landing is the lowest such one that an atom dropped from that side relaxed into, which can lie within the sheet, or at which the proposed paths stopped at over 2.1 Å from the middle on that side, if the way from there has the same top. A barrier is the path's top over that landing, so it leaves out the energy to get away again afterwards. The binding energy is the free atom's and the empty sheet's, less that of the deepest minimum that counts, which needn't lie on the path. A height is over the sheet's middle plane, as that lies about the atom. The solid metal is rhombohedral Sb.", "doubts": ["Some of these results are doubtful; see the notes after them."], "empty_sheet": {"cell": "Hf16Se30", "unstrained_lattice_constant_A": 3.755, "faces_are_alike": true, "widest_straight_channel_radius_to_the_nuclei_A": 2.28, "cell_moment_muB": {"r²SCAN+rVV10": 2.0, "HSE06+rVV10": 2.0, "rev-vdW-DF2": 2.0, "RPBE": 2.0}, "about_the_moments": "On the finer k-mesh r²SCAN+rVV10 gives the cell 1.78 μB, so these moments, and the splitting of any levels, come partly from the coarser one.", "highest_filled_and_lowest_empty_level_from_the_upper_vacuum_eV": {"r²SCAN+rVV10": [-4.89, -4.8], "HSE06+rVV10": [-4.94, -4.68]}, "about": "This is the lowest form that was found from starts near the plain cut. One whose atoms have hopped to other sites could be lower.", "largest_move_as_the_opening_relaxed_A": 0.4}, "free_atom_moment_muB": {"r²SCAN+rVV10": 3.0, "HSE06+rVV10": 3.0, "rev-vdW-DF2": 3.0, "RPBE": 3.0}, "outcome": "In r²SCAN+rVV10 the opening holds the atom 4.2 eV more tightly than the perfect sheet does, so getting away costs more than passing.", "energies": {"barrier_from_above_eV": {"r²SCAN+rVV10": 1.8, "HSE06+rVV10": 1.77, "rev-vdW-DF2": 1.39, "RPBE": 1.48}, "binding_energy_eV": {"r²SCAN+rVV10": 4.55, "HSE06+rVV10": 4.84, "rev-vdW-DF2": 4.26, "RPBE": 3.39}, "top_over_the_free_atom_eV": {"r²SCAN+rVV10": -2.75, "HSE06+rVV10": -3.07, "rev-vdW-DF2": -2.87, "RPBE": -1.9}, "deepest_minimum_over_the_solid_metal_eV": {"r²SCAN+rVV10": -1.76}, "top_over_the_solid_metal_eV": {"r²SCAN+rVV10": 0.04}, "deepest_minimum_over_an_adatom_on_the_perfect_sheet_eV": {"r²SCAN+rVV10": -4.19, "HSE06+rVV10": -4.31, "rev-vdW-DF2": -3.47, "RPBE": -3.35}, "top_over_an_adatom_on_the_perfect_sheet_eV": {"r²SCAN+rVV10": -2.39, "HSE06+rVV10": -2.54, "rev-vdW-DF2": -2.08, "RPBE": -1.87}}, "agreement": {"barrier_from_above": "The 4 functionals span 0.41 eV (23% of r²SCAN+rVV10's value), and agree on the sign.", "binding_energy": "The 4 functionals span 1.45 eV (32% of r²SCAN+rVV10's value), and agree on the sign.", "top_over_the_free_atom": "The 4 functionals span 1.17 eV (43% of r²SCAN+rVV10's value), and agree on the sign."}, "rates": {"about": "log₁₀ of the passages a second of an atom at the upper landing, by Arrhenius's law with an assumed, and not calculated, attempt frequency of 10¹³ per second. It leaves out getting away on the far side, and the atom's leaving by easier ways.", "at_100_C": {"r²SCAN+rVV10": -11.3, "HSE06+rVV10": -10.9, "rev-vdW-DF2": -5.8, "RPBE": -7.0, "spread_in_decades": 5.5}, "at_400_C": {"r²SCAN+rVV10": -0.5, "HSE06+rVV10": -0.3, "rev-vdW-DF2": 2.6, "RPBE": 1.9, "spread_in_decades": 3.1}}, "landing_from_above": {"height_A": 1.82, "nearest_neighbours_A": {"Hf": [2.81, 2.81, 2.81]}, "guest_hirshfeld_moment_muB": 0.0, "guest_bader_charge_e": -1.05, "largest_move_of_a_sheet_atom_A": 0.58, "cell_moment_muB": {"r²SCAN+rVV10": 1.0, "HSE06+rVV10": 1.0, "rev-vdW-DF2": 1.0, "RPBE": 1.0}, "about_the_moments": "On the finer k-mesh r²SCAN+rVV10 gives the cell 0.78 μB, so these moments, and the splitting of any levels, come partly from the coarser one.", "highest_filled_and_lowest_empty_level_from_the_upper_vacuum_eV": {"r²SCAN+rVV10": [-5.05, -4.9], "HSE06+rVV10": [-5.11, -4.79]}}, "top_of_the_path": {"height_A": -0.0, "nearest_neighbours_A": {"Hf": [2.66, 2.66]}, "guest_hirshfeld_moment_muB": 0.0, "guest_bader_charge_e": -0.59, "largest_move_of_a_sheet_atom_A": 0.62, "cell_moment_muB": {"r²SCAN+rVV10": 1.0, "HSE06+rVV10": 1.0, "rev-vdW-DF2": 1.0, "RPBE": 1.0}, "about_the_moments": "On the finer k-mesh r²SCAN+rVV10 gives the cell 0.56 μB, so these moments, and the splitting of any levels, come partly from the coarser one.", "highest_filled_and_lowest_empty_level_from_the_upper_vacuum_eV": {"r²SCAN+rVV10": [-5.02, -4.89], "HSE06+rVV10": [-5.07, -4.77]}, "energy_of_bending_the_sheet_alone_eV": 1.09}, "path": {"about": "From above to below, in r²SCAN+rVV10, without the finer mesh. Energies count from the landing from above, and the images' include the smearing's entropy.", "steps": [{"minimum_eV": 0.0, "height_A": 1.82, "nearest_neighbours_A": {"Hf": [2.81, 2.81, 2.81]}}, {"hop": "climbed", "top_eV": 1.17, "images_height_A": [1.82, 1.64, 1.17, 0.54, -0.0, -0.49, -1.09, -1.64, -1.82], "images_eV": [0.0, 0.14, 0.64, 1.02, 1.17, 1.04, 0.72, 0.15, 0.0], "images_cell_moment_muB": [1.0, 1.0, 1.0, 1.0, 1.0, 1.0, 1.0, 1.0, 1.0]}, {"minimum_eV": 0.0, "height_A": -1.82, "nearest_neighbours_A": {"Hf": [2.81, 2.81, 2.81]}}], "crosses_this_far_from_the_axis_A": 0.0}, "structures": {"about": "Cartesian positions in Å, from r²SCAN+rVV10, of the guest and of 24 of the sheet's atoms about its way.", "cell": [[15.019, 0.0, 0.0], [-7.51, 13.007, 0.0], [0.0, 0.0, 17.0]], "empty": ["Hf -1.10 1.91 0.00", "Hf -2.87 4.96 0.00", "Se -0.92 3.84 1.60", "Se -2.86 2.72 -1.60", "Hf 2.87 -4.96 0.00", "Hf 1.10 -1.91 0.00", "Se 2.86 -2.72 1.60", "Se 0.92 -3.84 -1.60", "Hf 3.10 1.79 -0.24", "Se 4.64 0.57 1.47", "Se 2.68 -0.51 -1.49", "Hf 0.95 4.90 -0.06", "Se 2.81 3.73 1.47", "Se 0.90 2.58 -1.49", "Hf 4.72 -1.63 -0.06", "Se 4.85 2.80 -1.69", "Se -4.85 -2.80 1.69", "Hf -4.72 1.63 0.06", "Se -2.68 0.51 1.49", "Se -4.64 -0.57 -1.47", "Hf -0.95 -4.90 0.06", "Hf -3.10 -1.79 0.24", "Se -0.90 -2.58 1.49", "Se -2.81 -3.73 -1.48"], "landing_from_above": ["Sb 0.89 0.51 1.99", "Hf -0.92 1.94 0.38", "Hf -2.85 4.92 -0.10", "Se -0.96 4.06 1.71", "Se -2.70 2.63 -1.48", "Hf 2.83 -4.93 -0.10", "Hf 1.22 -1.77 0.38", "Se 3.03 -2.86 1.71", "Se 0.93 -3.65 -1.48", "Hf 2.73 1.58 0.16", "Se 4.77 0.52 1.56", "Se 2.71 -0.57 -1.42", "Hf 0.99 4.92 -0.04", "Se 2.84 3.88 1.56", "Se 0.86 2.64 -1.42", "Hf 4.76 -1.61 -0.03", "Se 4.64 2.68 -1.55", "Se -4.87 -2.81 1.66", "Hf -4.70 1.63 -0.02", "Se -2.81 0.49 1.52", "Se -4.60 -0.59 -1.53", "Hf -0.94 -4.89 -0.02", "Hf -3.10 -1.79 0.27", "Se -0.98 -2.68 1.52", "Se -2.81 -3.69 -1.53"], "top_of_the_path": ["Sb 0.00 0.00 0.00", "Hf -1.17 2.35 -0.44", "Hf -2.91 5.07 -0.11", "Se -0.93 3.96 1.46", "Se -3.11 2.93 -1.91", "Hf 2.91 -5.07 0.11", "Hf 1.17 -2.35 0.44", "Se 3.11 -2.93 1.91", "Se 0.93 -3.96 -1.46", "Hf 2.91 1.74 -0.20", "Se 4.55 0.61 1.53", "Se 2.59 -0.70 -1.30", "Hf 0.96 5.03 -0.13", "Se 2.71 3.73 1.46", "Se 1.00 2.90 -1.76", "Hf 4.70 -1.66 0.14", "Se 4.73 2.70 -1.65", "Se -4.73 -2.70 1.65", "Hf -4.70 1.66 -0.14", "Se -2.59 0.70 1.30", "Se -4.55 -0.61 -1.53", "Hf -0.96 -5.03 0.13", "Hf -2.91 -1.74 0.20", "Se -1.00 -2.90 1.76", "Se -2.71 -3.73 -1.46"]}, "notes_on_the_results": {"doubts": ["The finer k-mesh moved r²SCAN+rVV10's binding energy from 3.95 to 4.55 eV, so it probably depends on the cell's size too. On that mesh the guest leaves a band partly filled, which at this coverage costs an energy that a lone atom wouldn't pay.", "The finer k-mesh moved r²SCAN+rVV10's barrier from 1.17 to 1.80 eV, so it probably depends on the cell's size too. On that mesh the guest leaves a band partly filled, which at this coverage costs an energy that a lone atom wouldn't pay."]}, "run_times": ["relaxation with r²SCAN+rVV10 in our DFT code (3 atoms): 8 s on 8 vCPUs (AMD EPYC).", "starting structures, relaxed by the learned potential PET-MAD-S 1.6 (46 atoms): 51 s on 4 vCPUs (AMD EPYC).", "r²SCAN+rVV10 relaxations in our DFT code, with searches for lower electronic states, 19 runs (46 to 47 atoms): 119 to 1,105 s each on 16 vCPUs (AMD EPYC, Intel Xeon).", "a search for resting places and paths, by the learned potential PET-MAD-S 1.6 (47 atoms): 265 s on 8 vCPUs (Intel Xeon).", "r²SCAN+rVV10 climbing elastic band in our DFT code, with a search for lower electronic states at its top, 2 runs (47 atoms): 1,096 to 2,968 s each on 16 vCPUs (AMD EPYC, Intel Xeon).", "single points in our DFT code, with searches for lower electronic states, by r²SCAN+rVV10, rev-vdW-DF2, RPBE, 4 runs (1 to 47 atoms): 48 to 1,654 s each on 16 vCPUs (AMD EPYC, Intel Xeon).", "HSE06+rVV10 single point in our DFT code, started from r²SCAN+rVV10's, with searches for lower electronic states, 2 runs (47 atoms): 32 to 49 s each on one H100.", "single points in our DFT code, with searches for lower electronic states, by r²SCAN+rVV10 (46 atoms): 792 s on 16 vCPUs (Intel Xeon).", "HSE06+rVV10 single point in our DFT code, started from r²SCAN+rVV10's, with searches for lower electronic states, 2 runs (1 to 46 atoms): 15 to 49 s each on one H200.", "r²SCAN+rVV10 relaxation of the solid metal in our DFT code (2 atoms): 16 s on 8 vCPUs (AMD EPYC)."]}